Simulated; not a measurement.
{"material": "Sb(0001) on AlN(10−10) (wurtzite structure)", "family": "metal films on covalent crystals", "design": {"metal": "Sb(0001)", "substrate": "AlN(10-10)"}, "interface": "Sb(0001) on AlN(10−10) (wurtzite structure)", "metal_structure": "α-arsenic", "model": "A clean film on a clean face, at 0 K. It is strained to a common cell with at least six of its atoms to a layer, and never to a smaller one or a multiple of that, even where the two lattices match, so it usually meets the face at many different sites. The work of adhesion is the work to part them, or twice the metal's surface energy if that is less. The contact angle follows from it by the Young–Dupré equation.", "method": "r²SCAN+rVV10 with PAW at 450 eV, in the DFT code. The learned potential PET-MAD searched for the face's reconstruction and the film's placing, and DFT relaxed the lowest that it found, with the ceramic's lower half held and the film's outer layers rigid. There is no dipole correction. The metal's surface energy is for the film's own strain, by r²SCAN+rVV10, with its own PAW datasets and a smooth cutoff centred on 300 eV. The crystal was strained in the plane as the film is, and its planes' spacing was relaxed. A slab of eight such planes, with one cell in the plane and so no room to reconstruct, was relaxed along its normal, and counted from that crystal. Left free, its planes had moved sideways by under 0.5 Å. With no strain that method gives 0.29 J/m², against 0.30 at 450 eV in the DFT code. Each material's crystal, the ceramic's surface energy and an insulator's band edges were calculated once beforehand, and aren't among this design's timed runs. The crystals and edges are from the DFT code, and a surface energy whose method isn't given above is from the DFT code.", "check_against_measurements": {"summary": "This method failed its check. The work of adhesion was compared with published wetting, mostly read at second hand. Nearly all is of liquid drops, whose works were divided by 0.78, the median ratio of the liquids' measured tensions to the calculated surface energies. On 27 pairs, changes were 0.65 J/m² off, where 0.45 was allowed and predicting none gives 0.61, and the values were 0.7 J/m² too high on average, perhaps because the measured faces were oxidised. Changes of metal on one crystal were 0.44 off, against 0.70, and changes of crystal 0.92, against 0.36. The angle was not scored, and the height and the barrier are unchecked. Only six of the listed crystals were compared, and no film of Sb, Bi or a compound.", "properties": {}}, "caution": "Some of these results are doubtful; see the notes after them.", "work_of_adhesion_J_per_m2": 0.62, "work_to_part_J_per_m2": 0.62, "work_to_part_before_sides_relax_J_per_m2": 0.9, "work_to_part_by_PET_MAD_J_per_m2": 0.4, "given_back_as_sides_relax_J_per_m2": {"film": 0.11, "ceramic": 0.17}, "contact_angle_degrees": 42, "metal_surface_energy_J_per_m2": 0.36, "ceramic_surface_energy_mean_of_both_faces_J_per_m2": 2.61, "first_layer_above_highest_ceramic_atom_angstrom": 2.37, "first_layer_to_nearest_ceramic_atom": {"Sb–Al": {"least_angstrom": 2.73, "mean_angstrom": 2.96, "film_atoms": 7, "film_atoms_near_the_least": 6, "near_means_within_angstrom": 0.35}, "Sb–N": {"least_angstrom": 2.26, "mean_angstrom": 2.99, "film_atoms": 7, "film_atoms_near_the_least": 2, "near_means_within_angstrom": 0.35}}, "in_the_top_angstrom_of_a_cell_of_the_bare_face": "2 N and 2 Al", "area_angstrom2": 123.4, "film_principal_strains": [0.0676, 0.0183], "angle_as_laid_between_film_shortest_in_plane_bond_and_face_shortest_repeat_degrees": 9.1, "k_mesh": [3, 2, 1], "electron_barrier_with_HSE06_edges_eV": 3.2, "ceramic_HSE06_gap_on_its_mesh_eV": 5.63, "barrier_range_over_the_middle_atoms_eV": 0.55, "barrier_definition": "The bulk's HSE06 conduction edge, lined up on the electrostatic potential at the slab's middle atoms, less the slab's r²SCAN+rVV10 Fermi level. The range is the span of those atoms' line-ups. That span is between single sites of a thin, relaxed slab, and isn't the mean's error. In 173 test designs the innermost atoms alone moved the mean by at most about 0.25 eV.", "bulk_HSE06_and_r2SCAN_edges_seconds_on_16_CPUs": 20, "crystals": ["Sb is indexed in R-3m, with a = 4.328 Å, c = 11.344 Å, as DFT relaxed it. It started from the Crystallography Open Database's entry 9009655, which PET-MAD relaxed first."], "structure_relaxed_by_PET_MAD": {"cell_angstrom": [[6.206, 4.973, 0.0], [-12.412, 9.945, 0.0], [0.0, 0.0, 31.288]], "elements": ["Al", "Al", "Al", "Al", "Al", "Al", "Al", "Al", "N", "N", "N", "N", "N", "N", "N", "N", "Al", "Al", "Al", "Al", "Al", "Al", "Al", "Al", "N", "N", "N", "N", "N", "N", "N", "N", "Al", "Al", "Al", "Al", "Al", "Al", "Al", "Al", "N", "N", "N", "N", "N", "N", "N", "N", "Al", "Al", "Al", "Al", "Al", "Al", "Al", "Al", "N", "N", "N", "N", "N", "N", "N", "N", "Al", "Al", "Al", "Al", "Al", "Al", "Al", "Al", "N", "N", "N", "N", "N", "N", "N", "N", "Al", "Al", "Al", "Al", "Al", "Al", "Al", "Al", "N", "N", "N", "N", "N", "N", "N", "N", "Al", "Al", "Al", "Al", "Al", "Al", "Al", "Al", "N", "N", "N", "N", "N", "N", "N", "N", "Al", "Al", "Al", "Al", "Al", "Al", "Al", "Al", "N", "N", "N", "N", "N", "N", "N", "N", "Sb", "Sb", "Sb", "Sb", "Sb", "Sb", "Sb", "Sb", "Sb", "Sb", "Sb", "Sb", "Sb", "Sb", "Sb", "Sb", "Sb", "Sb", "Sb", "Sb", "Sb", "Sb", "Sb", "Sb", "Sb", "Sb", "Sb", "Sb", "Sb", "Sb", "Sb", "Sb", "Sb", "Sb", "Sb", "Sb", "Sb", "Sb", "Sb", "Sb", "Sb", "Sb"], "positions_angstrom": [[3.103, 5.099, 5.695], [-6.206, 10.072, 5.695], [0.0, 0.127, 5.695], [-3.103, 10.072, 5.695], [-9.308, 10.072, 5.695], [0.0, 5.099, 5.695], [-6.206, 5.099, 5.695], [-3.103, 5.099, 5.695], [-9.309, 11.821, 5.5], [-6.206, 6.848, 5.5], [-6.206, 11.821, 5.5], [-3.103, 6.848, 5.5], [-3.103, 11.821, 5.5], [-0.0, 1.876, 5.5], [0.0, 6.848, 5.5], [3.103, 6.848, 5.5], [-7.757, 12.405, 6.265], [-4.654, 7.432, 6.265], [-4.654, 12.405, 6.265], [-1.551, 7.432, 6.265], [-7.757, 7.432, 6.265], [1.552, 2.459, 6.265], [1.552, 7.432, 6.265], [-1.551, 2.459, 6.265], [4.655, 4.358, 6.333], [-4.654, 9.331, 6.333], [-10.86, 9.331, 6.333], [-1.551, 9.331, 6.333], [-7.757, 9.331, 6.333], [1.552, 4.358, 6.333], [-4.654, 4.358, 6.333], [-1.551, 4.358, 6.333], [4.654, 4.988, 8.169], [-4.654, 9.961, 8.169], [-10.86, 9.961, 8.169], [-1.551, 9.961, 8.169], [-7.757, 9.961, 8.169], [1.552, 4.988, 8.169], [-4.654, 4.988, 8.169], [-1.551, 4.988, 8.169], [-7.757, 11.846, 8.143], [-4.654, 6.874, 8.143], [-4.654, 11.846, 8.143], [-1.552, 6.874, 8.143], [-7.757, 6.874, 8.143], [1.551, 1.901, 8.143], [1.551, 6.874, 8.143], [-1.552, 1.901, 8.143], [-9.309, 12.428, 9.022], [-6.206, 7.455, 9.022], [-6.206, 12.428, 9.022], [-3.103, 7.455, 9.022], [-3.103, 12.428, 9.022], [0.0, 2.483, 9.022], [0.0, 7.455, 9.022], [3.103, 7.455, 9.022], [3.103, 4.38, 9.022], [-6.206, 9.353, 9.022], [-6.206, 14.326, 9.022], [-3.103, 9.353, 9.022], [-9.309, 9.353, 9.022], [-0.0, 4.38, 9.022], [-0.0, 9.353, 9.022], [-3.103, 4.38, 9.022], [3.097, 4.963, 10.834], [-6.215, 9.941, 10.829], [-6.217, 14.907, 10.83], [-3.102, 9.941, 10.827], [-9.313, 9.947, 10.822], [0.002, 4.973, 10.835], [0.012, 9.952, 10.827], [-3.094, 4.977, 10.837], [-9.315, 11.843, 10.834], [-6.192, 6.877, 10.825], [-6.225, 11.842, 10.828], [-3.095, 6.872, 10.837], [-3.103, 11.843, 10.818], [-0.007, 1.892, 10.843], [0.006, 6.868, 10.832], [3.103, 6.865, 10.834], [-7.767, 12.431, 11.716], [-4.649, 7.48, 11.71], [-4.663, 12.429, 11.665], [-1.547, 7.484, 11.692], [-7.75, 7.474, 11.665], [1.552, 2.486, 11.694], [1.555, 7.484, 11.684], [-1.56, 2.492, 11.702], [4.643, 4.379, 11.722], [-4.664, 9.366, 11.694], [-10.856, 9.351, 11.71], [-1.538, 9.367, 11.696], [-7.781, 9.365, 11.73], [1.541, 4.377, 11.746], [-4.641, 4.399, 11.724], [-1.534, 4.386, 11.75], [4.641, 4.914, 13.563], [-4.664, 9.922, 13.533], [-10.921, 9.876, 13.527], [-1.539, 9.959, 13.532], [-7.734, 9.906, 13.569], [1.582, 4.96, 13.574], [-4.634, 5.016, 13.575], [-1.567, 5.001, 13.579], [-7.783, 11.793, 13.561], [-4.634, 6.9, 13.553], [-4.668, 11.83, 13.473], [-1.524, 6.883, 13.544], [-7.74, 6.884, 13.469], [1.537, 1.838, 13.532], [1.554, 6.846, 13.526], [-1.583, 1.862, 13.562], [3.079, 2.521, 14.317], [-6.211, 7.548, 14.308], [-6.201, 12.464, 14.308], [-3.082, 7.626, 14.296], [-9.31, 7.439, 14.189], [-0.015, 2.513, 14.227], [0.023, 7.632, 14.188], [-3.129, 2.623, 14.253], [3.093, 4.318, 14.384], [-6.201, 9.352, 14.367], [-6.227, 14.269, 14.357], [-3.094, 9.429, 14.305], [-9.342, 9.274, 14.456], [0.012, 4.352, 14.418], [0.012, 9.398, 14.346], [-3.088, 4.402, 14.375], [-8.066, 14.829, 16.857], [-3.461, 15.243, 16.443], [-10.76, 18.168, 16.919], [-6.289, 18.931, 16.723], [-13.295, 21.833, 16.942], [-9.051, 22.476, 17.04], [-17.976, 21.216, 16.844], [-3.846, 18.226, 18.248], [-5.626, 13.824, 18.241], [-12.826, 16.594, 18.304], [-8.504, 17.244, 18.478], [-15.496, 20.19, 18.189], [-11.003, 20.773, 18.367], [-13.678, 24.424, 18.206], [-5.919, 16.362, 20.496], [-7.692, 12.099, 20.496], [-8.578, 19.914, 20.496], [-10.351, 15.651, 20.496], [-11.238, 23.466, 20.496], [-13.011, 19.203, 20.496], [-15.671, 22.755, 20.496], [-7.987, 14.704, 22.006], [-3.554, 15.414, 22.006], [-10.647, 18.256, 22.006], [-6.214, 18.966, 22.006], [-13.307, 21.808, 22.006], [-8.874, 22.518, 22.006], [-17.739, 21.098, 22.006], [-3.85, 18.019, 24.278], [-5.623, 13.757, 24.278], [-12.716, 16.598, 24.278], [-8.283, 17.309, 24.278], [-15.375, 20.15, 24.278], [-10.942, 20.861, 24.278], [-13.602, 24.413, 24.278], [-5.919, 16.362, 25.788], [-7.692, 12.099, 25.788], [-8.578, 19.914, 25.788], [-10.351, 15.651, 25.788], [-11.238, 23.466, 25.788], [-13.011, 19.203, 25.788], [-15.671, 22.755, 25.788]]}, "structure_relaxed_by_DFT": {"cell_angstrom": [[6.206, 4.973, 0.0], [-12.412, 9.945, 0.0], [0.0, 0.0, 31.288]], "elements": ["Al", "Al", "Al", "Al", "Al", "Al", "Al", "Al", "N", "N", "N", "N", "N", "N", "N", "N", "Al", "Al", "Al", "Al", "Al", "Al", "Al", "Al", "N", "N", "N", "N", "N", "N", "N", "N", "Al", "Al", "Al", "Al", "Al", "Al", "Al", "Al", "N", "N", "N", "N", "N", "N", "N", "N", "Al", "Al", "Al", "Al", "Al", "Al", "Al", "Al", "N", "N", "N", "N", "N", "N", "N", "N", "Al", "Al", "Al", "Al", "Al", "Al", "Al", "Al", "N", "N", "N", "N", "N", "N", "N", "N", "Al", "Al", "Al", "Al", "Al", "Al", "Al", "Al", "N", "N", "N", "N", "N", "N", "N", "N", "Al", "Al", "Al", "Al", "Al", "Al", "Al", "Al", "N", "N", "N", "N", "N", "N", "N", "N", "Al", "Al", "Al", "Al", "Al", "Al", "Al", "Al", "N", "N", "N", "N", "N", "N", "N", "N", "Sb", "Sb", "Sb", "Sb", "Sb", "Sb", "Sb", "Sb", "Sb", "Sb", "Sb", "Sb", "Sb", "Sb", "Sb", "Sb", "Sb", "Sb", "Sb", "Sb", "Sb", "Sb", "Sb", "Sb", "Sb", "Sb", "Sb", "Sb", "Sb", "Sb", "Sb", "Sb", "Sb", "Sb", "Sb", "Sb", "Sb", "Sb", "Sb", "Sb", "Sb", "Sb"], "positions_angstrom": [[3.103, 5.099, 5.695], [-6.206, 10.072, 5.695], [0.0, 0.127, 5.695], [-3.103, 10.072, 5.695], [-9.308, 10.072, 5.695], [0.0, 5.099, 5.695], [-6.206, 5.099, 5.695], [-3.103, 5.099, 5.695], [-9.309, 11.821, 5.5], [-6.206, 6.848, 5.5], [-6.206, 11.821, 5.5], [-3.103, 6.848, 5.5], [-3.103, 11.821, 5.5], [0.0, 1.876, 5.5], [0.0, 6.848, 5.5], [3.103, 6.848, 5.5], [-7.757, 12.405, 6.265], [-4.654, 7.432, 6.265], [-4.654, 12.405, 6.265], [-1.551, 7.432, 6.265], [-7.757, 7.432, 6.265], [1.552, 2.459, 6.265], [1.552, 7.432, 6.265], [-1.551, 2.459, 6.265], [4.655, 4.358, 6.333], [-4.654, 9.331, 6.333], [-10.86, 9.331, 6.333], [-1.551, 9.331, 6.333], [-7.757, 9.331, 6.333], [1.552, 4.358, 6.333], [-4.654, 4.358, 6.333], [-1.551, 4.358, 6.333], [4.654, 4.988, 8.169], [-4.654, 9.961, 8.169], [-10.86, 9.961, 8.169], [-1.551, 9.961, 8.169], [-7.757, 9.961, 8.169], [1.552, 4.988, 8.169], [-4.654, 4.988, 8.169], [-1.551, 4.988, 8.169], [-7.757, 11.846, 8.143], [-4.654, 6.874, 8.143], [-4.654, 11.846, 8.143], [-1.552, 6.874, 8.143], [-7.757, 6.874, 8.143], [1.551, 1.901, 8.143], [1.551, 6.874, 8.143], [-1.552, 1.901, 8.143], [-9.309, 12.428, 9.022], [-6.206, 7.455, 9.022], [-6.206, 12.428, 9.022], [-3.103, 7.455, 9.022], [-3.103, 12.428, 9.022], [0.0, 2.483, 9.022], [0.0, 7.455, 9.022], [3.103, 7.455, 9.022], [3.103, 4.38, 9.022], [-6.206, 9.353, 9.022], [-6.206, 14.326, 9.022], [-3.103, 9.353, 9.022], [-9.309, 9.353, 9.022], [0.0, 4.38, 9.022], [0.0, 9.353, 9.022], [-3.103, 4.38, 9.022], [3.097, 4.963, 10.836], [-6.218, 9.94, 10.832], [-6.217, 14.907, 10.832], [-3.103, 9.941, 10.828], [-9.314, 9.946, 10.824], [-0.0, 4.974, 10.833], [0.01, 9.951, 10.828], [-3.096, 4.977, 10.839], [-9.316, 11.842, 10.834], [-6.196, 6.877, 10.822], [-6.227, 11.841, 10.827], [-3.098, 6.873, 10.835], [-3.106, 11.843, 10.814], [-0.01, 1.891, 10.837], [0.003, 6.87, 10.828], [3.102, 6.866, 10.831], [-7.768, 12.428, 11.726], [-4.651, 7.476, 11.715], [-4.665, 12.425, 11.671], [-1.549, 7.482, 11.698], [-7.753, 7.47, 11.668], [1.546, 2.485, 11.698], [1.552, 7.483, 11.688], [-1.563, 2.492, 11.709], [4.646, 4.376, 11.714], [-4.665, 9.361, 11.684], [-10.857, 9.346, 11.704], [-1.541, 9.364, 11.686], [-7.782, 9.362, 11.725], [1.54, 4.375, 11.724], [-4.646, 4.399, 11.714], [-1.538, 4.385, 11.732], [4.638, 4.914, 13.566], [-4.667, 9.913, 13.529], [-10.918, 9.868, 13.527], [-1.539, 9.949, 13.528], [-7.742, 9.891, 13.574], [1.574, 4.962, 13.555], [-4.636, 5.004, 13.573], [-1.564, 4.997, 13.567], [-7.787, 11.782, 13.562], [-4.636, 6.893, 13.546], [-4.671, 11.82, 13.465], [-1.53, 6.883, 13.534], [-7.744, 6.873, 13.456], [1.528, 1.83, 13.519], [1.551, 6.848, 13.504], [-1.585, 1.86, 13.551], [3.07, 2.524, 14.301], [-6.216, 7.531, 14.308], [-6.202, 12.445, 14.32], [-3.084, 7.616, 14.306], [-9.311, 7.417, 14.202], [-0.02, 2.517, 14.246], [0.022, 7.614, 14.209], [-3.136, 2.609, 14.27], [3.083, 4.311, 14.341], [-6.202, 9.328, 14.343], [-6.226, 14.25, 14.337], [-3.096, 9.42, 14.286], [-9.344, 9.249, 14.45], [0.009, 4.359, 14.384], [0.01, 9.382, 14.331], [-3.086, 4.389, 14.341], [-8.01, 14.855, 16.908], [-3.509, 15.25, 16.428], [-10.701, 18.081, 16.913], [-6.242, 18.797, 16.718], [-13.3, 21.815, 16.915], [-9.046, 22.405, 17.021], [-17.958, 21.23, 16.856], [-3.752, 18.199, 18.25], [-5.627, 13.825, 18.285], [-12.815, 16.403, 18.188], [-8.445, 17.269, 18.517], [-15.509, 20.152, 18.16], [-11.029, 20.691, 18.343], [-13.714, 24.428, 18.171], [-5.894, 16.364, 20.429], [-7.667, 12.102, 20.429], [-8.554, 19.916, 20.429], [-10.327, 15.654, 20.429], [-11.214, 23.468, 20.429], [-12.987, 19.205, 20.429], [-15.646, 22.757, 20.429], [-7.963, 14.706, 21.939], [-3.53, 15.417, 21.939], [-10.623, 18.258, 21.939], [-6.19, 18.969, 21.939], [-13.282, 21.81, 21.939], [-8.85, 22.52, 21.939], [-17.715, 21.1, 21.939], [-3.826, 18.022, 24.21], [-5.599, 13.759, 24.21], [-12.691, 16.601, 24.21], [-8.258, 17.311, 24.21], [-15.351, 20.153, 24.21], [-10.918, 20.863, 24.21], [-13.578, 24.415, 24.21], [-5.894, 16.364, 25.721], [-7.667, 12.102, 25.721], [-8.554, 19.916, 25.721], [-10.327, 15.654, 25.721], [-11.214, 23.468, 25.721], [-12.987, 19.205, 25.721], [-15.646, 22.757, 25.721]]}, "notes_on_the_results": {"warnings": ["To fit the cell, the film's area is enlarged by over 5%. The metal's surface energy is that strained film's. The comparison with measurements used unstrained ones, so it doesn't test this one.", "The work to part, the contact angle and any cap on the work of adhesion are the strained film's too. A thick film or a drop would shed the strain, and its values would need a less strained cell."]}, "run_times": ["search of a film's placings with PET-MAD (170 atoms): 110 s on 16 vCPUs (AMD EPYC).", "r²SCAN+rVV10 relaxation of a slab, 5 runs (42 to 170 atoms): 55 to 356 s each on 16 vCPUs (AMD EPYC, Intel Xeon).", "r²SCAN+rVV10 levels of a slab (170 atoms): 272 s on 16 vCPUs (Intel Xeon).", "r²SCAN+rVV10 relaxation of a metal's crystal and slab, 4 runs (8 atoms): 15 to 125 s each on 16 vCPUs (AMD EPYC, Intel Xeon)."]}